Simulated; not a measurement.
{"formula": "Mn2CoSi", "space_group": "Pmmm", "property": "Bader charges", "method": {"name": "r²SCAN, with Bader's analysis of the density", "program": "our DFT code", "known_error": "In our tests on over 100 crystals, our DFT code's and VASP's mean charges of an element differed by 0.01 e in the median, and by about 0.3 e at most, in perchlorates, where our DFT code's match a calculation with all the electrons."}, "notes": ["Sites are numbered by element in the order of the structure's list, and are given only where an element's atoms differ by 0.05 e or more.", "A Bader charge is not an oxidation state: in a salt it's usually smaller, and in an alloy it also counts how the atoms share the space.", "Our own script averages the atoms' charges, and gives any maximum of the density on a bond between two like atoms of a non-metal or metalloid to those atoms.", "Electrons between the atoms, as in an electride, count as an atom's unless the density has a maximum there.", "The remaining notes are on the crystal's structure and ground state.", "r²SCAN puts the magnetic metals Cr, Fe and Co too low in energy beside many of their compounds, so one that has been made can seem unstable, most of all where that element is among its competing phases.", "r²SCAN can give a metal moments that are too large, or that the real one lacks, and can choose the wrong order.", "r²SCAN's large moments on Mn made several metals' volumes over 5% too large in our tests."], "caution": "The crystal's structure or ground state is in some doubt; see the notes after the results.", "structure": {"cell": {"a": 3.208, "b": 3.789, "c": 3.892}, "sites": [["Mn", "1a", 0, 0, 0], ["Mn", "1d", 0.5, 0, 0.5], ["Co", "1f", 0.5, 0.5, 0], ["Si", "1g", 0, 0.5, 0.5]], "relaxed_in": "r²SCAN", "starting_structure": "a calculated one from the Alexandria database"}, "values": {"mean_charges_e": {"Mn": 0.33, "Co": -0.37, "Si": -0.29}, "charges_of_unlike_sites_e": {"Mn1": 0.48, "Mn2": 0.17}, "mean_basin_volumes_Å3": {"Mn": 10.8, "Co": 12.1, "Si": 13.6}}, "ground_state": {"method": "r²SCAN", "program": "our DFT code", "energy_above_hull_meV_per_atom": 114, "magnetic_order": "ferrimagnetic"}, "notes_on_the_results": {"notes": ["The remaining notes are on the crystal's structure and ground state.", "Another structure of this formula, one from the Materials Project in space group F-43m, lies 43 meV per atom below the crystal."]}, "run_times": {"this_property": ["Our DFT code, r²SCAN single point with Bader charges (4 atoms, 4,320 k-points, spin-polarised): 39 s on 16 vCPUs (AMD EPYC)."]}}